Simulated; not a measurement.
{"formula": "BaCu2P4", "space_group": "Fddd", "property": "relaxed structure and formation energy", "method": {"name": "r²SCAN", "program": "dft", "known_error": "On compounds other than oxides and halides in our tests, it missed measured formation enthalpies by 0.06 eV per atom and volumes by 1.6% on average. Its competing phases and elements may have used any of our builds. Put on one zero, their energies agreed within 0.13 meV per atom in nine of ten, but about one magnetic run in fifty ended in another state."}, "notes": ["A learned potential took the relaxation's first steps, and DFT finished it. No distortion of lower symmetry was looked for, except any that an order of spins or orbitals brings, so the crystal may be unstable against one.", "The hull is built from a list of measured and predicted phases of these elements, in the same method. Most of those were relaxed by a learned potential and then loosely by DFT, which in a few left the potential's cell as it was.", "In our tests the cohesive energies of 22 transition metals missed by 0.4 eV per atom on average, and a compound carries its elements' errors in proportion.", "The states at the Fermi level are averaged over about 0.1 eV.", "The formation energy is relative to bcc Ba, fcc Cu and black P (measured enthalpies usually start from red P or else from white P, which lies higher).", "Our list of phases has no other structure of this formula, so none was compared."], "values": {"formation_energy_eV_per_atom": -0.583, "energy_above_hull_meV_per_atom": 0, "cohesive_energy_eV_per_atom": 3.92, "band_gap_eV": 0.0, "states_at_fermi_level_per_eV_per_atom": 0.11, "unenhanced_sommerfeld_coefficient_mJ_per_K2_per_mol_of_atoms": 0.25, "density_g_per_cm3": 4.91, "volume_Å3_per_atom": 18.77, "magnetic_order": "none", "dimensions_of_bonding": 3, "is_polar": false, "nearest_neighbours_Å": {"P–P": 2.18, "Cu–P": 2.3, "Ba–P": 3.22}, "neighbours": {"Ba": "16 P (8 at 3.22 to 3.34 and 8 at 3.79 to 3.89 Å) and 8 Cu (4 at 3.57 and 4 at 3.78 Å)", "Cu": "4 P (2 at 2.30 and 2 at 2.35 Å) and 2 Cu at 2.89 Å [CuP₄ tetrahedron, angles 103 to 116°]", "P": "2 P at 2.18 and 2.33 Å, 2 Cu at 2.30 and 2.35 Å and 4 Ba (2 at 3.22 to 3.34 and 2 at 3.79 to 3.89 Å)"}, "lowest_mixture_of_other_formulas": [{"formula": "BaP3", "space_group": "C2/m", "share_of_atoms": 0.457, "formation_energy_eV_per_atom": -0.837, "structure_is_from": "the Materials Project"}, {"formula": "BaCu8P4", "space_group": "I4/m", "share_of_atoms": 0.371, "formation_energy_eV_per_atom": -0.355, "structure_is_from": "the Materials Project"}, {"formula": "CuP2", "space_group": "P2_1/c", "share_of_atoms": 0.171, "formation_energy_eV_per_atom": -0.169, "structure_is_from": "the Materials Project"}], "energy_above_that_mixture_meV_per_atom": -39}, "structure": {"origin_choice": 2, "cell": {"a": 5.436, "b": 10.204, "c": 18.948}, "sites": [["Ba", "8a", 0.125, 0.125, 0.125], ["Cu", "16g", 0.125, 0.125, 0.5033], ["P", "32h", 0.0578, 0.3154, 0.5707]], "relaxed_in": "r²SCAN", "before_relaxation": {"source": "a calculated one from the Materials Project", "space_group": "Fddd", "origin_choice": 2, "cell": {"a": 5.438, "b": 10.236, "c": 18.93}, "sites": [["Ba", "8a", 0.125, 0.125, 0.125], ["Cu", "16g", 0.125, 0.125, 0.503], ["P", "32h", 0.0579, 0.3153, 0.5708]]}}, "notes_on_the_results": {"notes": ["Through its 16 P, Ba shares faces with 10 Ba and 8 Cu, edges with 4 Ba, and corners with 8 Cu. Through its 4 P, Cu shares faces with 4 Ba, edges with 2 Cu, and corners with 4 Ba.", "The relaxed crystal is itself among the listed phases, one from the Materials Project, and the Materials Project or the COD lists a sample in its space group.", "No moments survive from a start with parallel spins.", "It has no gap, as the valence and conduction bands overlap, by at least 0.59 eV."]}, "run_times": {"relaxation_and_ground_state": ["r²SCAN single point, 2 runs (14 atoms): 11 s (160 k-points, light settings) and 15 s (48 k-points, spin-polarised) on 4 vCPUs (AMD EPYC).", "r²SCAN single point, 2 runs (14 atoms): 10 s (324 k-points) and 10 s (160 k-points, spin-polarised, light settings) on 16 vCPUs (AMD EPYC).", "r²SCAN relaxation (14 atoms, 160 k-points, 6 steps): 13 s on 16 vCPUs (AMD EPYC).", "r²SCAN single point with band energies, 2 runs (14 atoms, 192 k-points): 16 s (bands at 147 k-points) and 26 s (bands at 573 k-points) on 16 vCPUs (AMD EPYC).", "r²SCAN single point with band energies (14 atoms, 192 k-points, bands at 14 k-points): 21 s on 4 vCPUs (AMD EPYC).", "Together these used 23 vCPU-minutes."]}}